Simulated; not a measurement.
{"formula": "MgHgSi2P4", "space_group": "I-4", "property": "elastic stiffness", "method": {"name": "r²SCAN, from the stresses under strains of about 1% with the atoms relaxed, at 0 K", "program": "dft", "known_error": "In our tests of r²SCAN on semiconductors and insulators without moments, the bulk modulus was typically 6% from the measured one (167 crystals), and the shear modulus 4%, mostly too high (57)."}, "notes": ["The constants are the independent ones, in Voigt's notation, with x along a and y in the plane of a and b.", "The first three moduli are a polycrystal's, as Hill's means of Reuss's and Voigt's bounds, and they give the sound speeds and the Debye temperature. The hydrostatic bulk modulus is a single crystal's, in the limit of zero pressure. The minimum conductivity is Cahill's estimate of what vibrations alone would carry in the same solid fully disordered, at high temperature, and isn't the crystal's.", "An elastically stable crystal can still have unstable vibrations.", "The values leave out spin–orbit coupling.", "The remaining notes are on the crystal's structure and ground state.", "The gap in r²SCAN is typically 20 to 30% too narrow, by our tests."], "values": {"bulk_modulus_GPa": 82.2, "shear_modulus_GPa": 41.4, "young_modulus_GPa": 106, "poisson_ratio": 0.28, "elastically_stable": true, "elastic_constants_GPa": {"C11": 125, "C12": 59.6, "C13": 65.9, "C33": 108, "C44": 56.0, "C66": 52.9, "C16": -1.8}, "density_g_per_cm3": 4.01, "hydrostatic_bulk_modulus_GPa": 82.1, "bulk_modulus_bounds_GPa": [82.1, 82.3], "shear_modulus_bounds_GPa": [38.7, 44.1], "universal_anisotropy_index": 0.7, "bulk_over_shear_modulus": 1.99, "young_moduli_along_x_y_z_GPa": [80.4, 80.4, 60.5], "linear_compressibilities_along_x_y_z_per_TPa": [3.72, 3.72, 4.74], "longitudinal_sound_speed_km_per_s": 5.85, "transverse_sound_speed_km_per_s": 3.21, "mean_sound_speed_km_per_s": 3.58, "debye_temperature_K": 387, "minimum_lattice_thermal_conductivity_W_per_m_K": 0.9}, "structure": {"cell": {"a": 5.674, "c": 10.428}, "sites": [["Mg", "2a", 0, 0, 0], ["Hg", "2c", 0, 0.5, 0.25], ["Si", "2b", 0, 0, 0.5], ["Si", "2d", 0, 0.5, 0.75], ["P", "8g", 0.2064, 0.2533, 0.6231]], "relaxed_in": "r²SCAN", "starting_structure": "a calculated one from the Open Quantum Materials Database"}, "ground_state": {"method": "r²SCAN", "program": "dft", "energy_above_hull_meV_per_atom": 0, "magnetic_order": "none"}, "run_times": {"this_property": ["r²SCAN relaxation in a fixed cell for the elastic constants, 4 runs (8 atoms, 5×5×5 k-mesh): from 9 s (4 steps) to 17 s (6 steps) on 16 vCPUs (AMD EPYC), summing to 54 s.", "r²SCAN relaxation in a fixed cell for the elastic constants (8 atoms, 5×5×5 k-mesh, 1 step): 14 s on 4 vCPUs (Intel Xeon).", "Together these used 15 vCPU-minutes."]}}